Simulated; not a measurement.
{"formula": "Ba2SnF8", "space_group": "C2/m", "property": "band gap under pressure", "method": {"name": "r²SCAN, from cells of slightly less and more volume with the shape and atoms relaxed, at 0 K", "program": "dft", "known_error": "In our tests of r²SCAN on nine mostly stiff crystals without moments, the gap's dE/d ln V was on average 1.0 eV from the measured one and its dE/dP 7 meV per GPa, though a soft crystal's error per GPa can be many times that."}, "notes": ["The slopes leave out spin–orbit coupling, which can change them.", "The remaining notes are on the crystal's structure and ground state.", "The gap of a halide in r²SCAN is typically 25 to 35% too narrow, by our tests."], "caution": "Some of these results are doubtful; see the notes after them.", "values": {"gap_slope_with_pressure_meV_per_GPa": 12.1, "gap_slope_with_log_volume_eV": -0.59, "least_direct_gap_slope_with_log_volume_eV": -0.63, "hydrostatic_bulk_modulus_GPa": 48.6}, "structure": {"cell": {"a": 10.735, "b": 8.048, "c": 4.952, "beta": 109.13}, "sites": [["Ba", "4i", 0.3363, 0, 0.6409], ["Sn", "2a", 0, 0, 0], ["F", "4i", 0.1121, 0, 0.7611], ["F", "4i", 0.4111, 0, 0.1928], ["F", "8j", 0.1197, 0.1707, 0.2442]], "relaxed_in": "r²SCAN", "starting_structure": "a calculated one from the Alexandria database"}, "ground_state": {"method": "r²SCAN", "program": "dft", "energy_above_hull_meV_per_atom": 35, "band_gap_eV": 5.4, "band_gap_with_spin_orbit_eV": 5.39, "magnetic_order": "none"}, "notes_on_the_results": {"notes": ["With 2% less and more volume (steps of 0.02 in ln V), and the shape and atoms relaxed, the pressure changes by +1.03 and −0.91 GPa, which is a bulk modulus of 48.6 GPa. Each 1% of volume changes a by 0.27%, b by 0.45% and c by 0.31%, and the angles too.", "The r²SCAN gap changes by +13 meV when squeezed and by −10 meV when stretched, so dE/d ln V is −0.59 eV and dE/dP is 12.1 meV per GPa.", "The least direct gap changes by +14 meV when squeezed and by −11 meV when stretched, so its dE/d ln V is −0.63 eV and its dE/dP is 13.0 meV per GPa.", "Its elastic constants didn't settle whether the structure is mechanically stable, and these results are for it with its symmetry kept.", "A slope of under 1 eV in the volume is within the method's error, so even its sign is unsure."]}, "run_times": {"this_property": ["r²SCAN relaxation in a fixed cell, 7 runs (11 atoms, 200 k-points): from 12 s (3 steps) to 20 s (5 steps) on 16 vCPUs, summing to 1.8 min.", "r²SCAN single point with band energies, 3 runs (11 atoms, bands at 51 k-points): from 16 s to 22 s (both of those: 60 k-points) on 4 vCPUs (AMD EPYC), summing to 55 s.", "Together these used 32 vCPU-minutes."]}}